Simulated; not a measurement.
{"material": "amorphous Lu₀.₆Ga₀.₄O₁.₀₉N₀.₂₇ on SiGe", "family": "amorphous insulators on silicon, germanium and other cubic channels", "design": {"channel": "SiGe", "host": "Lu", "guest": "Ga", "share": 0.4, "nitrogen": 0.2}, "what": "one periodic stack of amorphous Lu₀.₆Ga₀.₄O₁.₀₉N₀.₂₇ and SiGe(001), with two interfaces", "formula": "Ga22Lu33Ge44N19O70Si44", "method": "A stack is periodic, with two abrupt interfaces on SiGe(001), and has no native oxide, interlayer, hydrogen or fixed charge. The insulator has just enough extra anions to take the electrons of the faces' cut bonds. The channel is an unstrained, ordered cell of eight atoms, and not a random alloy. The insulator was melted and quenched between the faces by the learned potential PET-MAD, with every mass set to 25 u, under restraints that keep the channel whole, its back bonds free of anions, the anions apart and the film unpolarised. Then r²SCAN relaxed it for up to about eight steps at one k-point, with the channel's inner planes held, and lined up the two sides by the potentials at their atoms. The insulator's edges are medians over 6 cells of the glass alone, which PET-MAD quenched and r²SCAN relaxed. They are from PBE0 with 1/ε∞ of exact exchange, in one snapshot of PET-MAD's zero-point and 300 K vibrations. The channel's edges are HSE06's at r²SCAN's lattice, with the valence edge raised as spin–orbit coupling raises r²SCAN's. The code is our DFT code, but for the channel's lattice and spin–orbit shift and the glass's ε∞, which are VASP's.", "check_against_measurements": {"summary": "This method failed its check, against internal photoemission from one group on 12 channels and photoemission from seven groups on silicon. Between channels, a change in the insulator's conduction edge over the channel's valence edge was 0.68 eV off (root mean square), where 0.5 was allowed and predicting no change gives 0.70. A change of insulator was 0.69 eV off for electrons, against 0.64, and 0.87 for holes, against 0.92. Without silica, both were about twice as far off as predicting no change. Against internal photoemission, the conduction edges of insulators other than silica lay 0.5 eV too low on silicon, on average, and 0.5 eV too high on germanium. Barriers for holes were 0.7 eV too high on average, and Al₂O₃'s and HfO₂'s on silicon 0.9 to 2.3 eV too high. Nine of the alloy channels weren't compared, SiGe among them. The channel's gap, which the barrier for electrons subtracts, is unchecked, as are the density, the permittivity and the bonds.", "properties": {}}, "caveats": ["The potential feels no long-range field, and it sets where the ions near the interface end up, and so the interface's dipole. Melting eight pairs again in r²SCAN moved their mean barriers by up to 0.7 eV, and the standard errors leave that out.", "A stack has a gap if r²SCAN gives it over 0.3 eV at its one k-point. The others are averaged in, and the mean is unsound if they are the majority.", "By our own rule, a cell is partly crystallised if its cations' strongest Bragg peak is over half a perfect crystal's. Glassy ones have 0.15 to 0.4 of it, and some lie between.", "The hybrid's gaps of these glasses can miss those of real films by about 2 eV either way. Silica's is 9.9 eV against a measured 8.9 (Afanas'ev and Stesmans, 2000)."], "this_stack": {"electron_barrier_ev": 0.941, "hole_barrier_ev": 2.267, "r2scan_gap_at_one_k_point_ev": 1.154}, "mean_of_all_stacks": {"electron_barrier_ev": 1.302, "hole_barrier_ev": 1.909, "percent_with_a_gap": 50.0}, "partly_crystallised": false, "strongest_bragg_peak_of_the_cations": 0.23, "mean_atom_of_the_channel_faces": {"bonds_to_insulator_anions": 2.0, "bonds_to_insulator_cations": 0.062, "bonds_along_the_face": 0.0, "share_with_under_four_bonds": 0.0}, "largest_force_left_ev_angstrom": 0.492, "quench_ps": 14.1, "structure_from_learned_potential": {"lattice_angstrom": [[11.106, 0.0, 0.0], [0.0, 11.106, 0.0], [0.0, 0.0, 31.485]], "sites_fractional": [["Si", 0.0312, 0.0173, 0.4453], ["Ge", 0.2187, 0.2575, 0.4411], ["Si", 0.0236, 0.5167, 0.4345], ["Ge", 0.2399, 0.7212, 0.4391], ["Si", 0.5125, 0.0137, 0.4393], ["Ge", 0.7362, 0.2312, 0.4393], ["Si", 0.5237, 0.5178, 0.439], ["Ge", 0.7209, 0.7414, 0.4399], ["Si", 0.1172, 0.38, 0.3897], ["Ge", 0.3723, 0.1339, 0.4007], ["Si", 0.1265, 0.8763, 0.3993], ["Ge", 0.3826, 0.6166, 0.3945], ["Si", 0.6264, 0.3784, 0.3966], ["Ge", 0.8861, 0.1151, 0.3992], ["Si", 0.613, 0.8768, 0.3941], ["Ge", 0.8795, 0.6341, 0.3984], ["Si", 0.9974, 0.2454, 0.3519], ["Ge", 0.2498, 0.0029, 0.3547], ["Si", 0.0048, 0.7554, 0.3538], ["Ge", 0.2504, 0.5003, 0.3502], ["Si", 0.502, 0.2509, 0.3542], ["Ge", 0.7481, 0.0005, 0.3534], ["Si", 0.499, 0.7481, 0.3514], ["Ge", 0.7519, 0.5042, 0.3536], ["Si", 0.1223, 0.125, 0.3086], ["Ge", 0.3778, 0.375, 0.3086], ["Si", 0.1223, 0.625, 0.3086], ["Ge", 0.3778, 0.875, 0.3086], ["Si", 0.6223, 0.125, 0.3086], ["Ge", 0.8778, 0.375, 0.3086], ["Si", 0.6223, 0.625, 0.3086], ["Ge", 0.8778, 0.875, 0.3086], ["Si", 0.0027, 0.0, 0.2646], ["Ge", 0.2472, 0.25, 0.2646], ["Si", 0.0027, 0.5, 0.2646], ["Ge", 0.2472, 0.75, 0.2646], ["Si", 0.5027, 0.0, 0.2646], ["Ge", 0.7472, 0.25, 0.2646], ["Si", 0.5027, 0.5, 0.2646], ["Ge", 0.7472, 0.75, 0.2646], ["Si", 0.1223, 0.375, 0.2205], ["Ge", 0.3778, 0.125, 0.2205], ["Si", 0.1223, 0.875, 0.2205], ["Ge", 0.3778, 0.625, 0.2205], ["Si", 0.6223, 0.375, 0.2205], ["Ge", 0.8778, 0.125, 0.2205], ["Si", 0.6223, 0.875, 0.2205], ["Ge", 0.8778, 0.625, 0.2205], ["Si", 0.0027, 0.25, 0.1764], ["Ge", 0.2472, 0.0, 0.1764], ["Si", 0.0027, 0.75, 0.1764], ["Ge", 0.2472, 0.5, 0.1764], ["Si", 0.5027, 0.25, 0.1764], ["Ge", 0.7472, 0.0, 0.1764], ["Si", 0.5027, 0.75, 0.1764], ["Ge", 0.7472, 0.5, 0.1764], ["Si", 0.1223, 0.125, 0.1323], ["Ge", 0.3778, 0.375, 0.1323], ["Si", 0.1223, 0.625, 0.1323], ["Ge", 0.3778, 0.875, 0.1323], ["Si", 0.6223, 0.125, 0.1323], ["Ge", 0.8778, 0.375, 0.1323], ["Si", 0.6223, 0.625, 0.1323], ["Ge", 0.8778, 0.875, 0.1323], ["Si", 0.0127, 0.9889, 0.0859], ["Ge", 0.251, 0.2473, 0.0842], ["Si", 0.0018, 0.504, 0.0848], ["Ge", 0.2483, 0.7455, 0.0889], ["Si", 0.4991, 0.0042, 0.0893], ["Ge", 0.755, 0.2458, 0.0847], ["Si", 0.5004, 0.4979, 0.0885], ["Ge", 0.7507, 0.7508, 0.0864], ["Si", 0.135, 0.389, 0.0403], ["Ge", 0.3833, 0.1153, 0.0391], ["Si", 0.1361, 0.8616, 0.0397], ["Ge", 0.3743, 0.6228, 0.0444], ["Si", 0.618, 0.3749, 0.0447], ["Ge", 0.8743, 0.0901, 0.0379], ["Si", 0.6148, 0.8771, 0.0471], ["Ge", 0.8761, 0.632, 0.0367], ["Si", 0.0243, 0.289, 0.9896], ["Ge", 0.297, 0.9466, 0.9933], ["Si", 0.0198, 0.7436, 0.9913], ["Ge", 0.2358, 0.5399, 0.9896], ["Si", 0.5269, 0.2324, 0.9993], ["Ge", 0.6962, 0.0018, 0.9911], ["Si", 0.4994, 0.7482, 0.0059], ["Ge", 0.6952, 0.5366, 0.9983], ["O", 0.2754, 0.3546, 0.6648], ["Lu", 0.9578, 0.9211, 0.6284], ["Lu", 0.6048, 0.0659, 0.858], ["Ga", 0.3302, 0.0951, 0.916], ["N", 0.2948, 0.5213, 0.9295], ["O", 0.3148, 0.8186, 0.7905], ["O", 0.9588, 0.8451, 0.9577], ["O", 0.5506, 0.8809, 0.648], ["Ga", 0.4246, 0.5887, 0.8945], ["Ga", 0.3112, 0.2041, 0.8299], ["O", 0.2241, 0.3394, 0.4898], ["O", 0.8232, 0.7219, 0.7194], ["N", 0.1232, 0.3364, 0.7646], ["O", 0.6898, 0.1919, 0.5798], ["Lu", 0.6989, 0.5601, 0.8789], ["Ga", 0.5109, 0.576, 0.7394], ["N", 0.8657, 0.4546, 0.7131], ["O", 0.4319, 0.4811, 0.5977], ["N", 0.5348, 0.7195, 0.8836], ["Lu", 0.2424, 0.4893, 0.808], ["N", 0.1324, 0.8231, 0.5629], ["O", 0.4599, 0.3172, 0.9636], ["O", 0.9453, 0.0335, 0.5731], ["O", 0.3599, 0.3449, 0.8003], ["Lu", 0.2125, 0.8087, 0.6322], ["O", 0.6142, 0.1195, 0.4495], ["Lu", 0.9759, 0.6773, 0.8346], ["N", 0.7367, 0.1878, 0.7127], ["O", 0.1, 0.5858, 0.7204], ["Ga", 0.1614, 0.615, 0.9049], ["O", 0.8709, 0.1155, 0.9109], ["N", 0.2119, 0.0835, 0.8063], ["Ga", 0.6723, 0.0835, 0.753], ["O", 0.3814, 0.7834, 0.5776], ["Lu", 0.5681, 0.3371, 0.6065], ["O", 0.9303, 0.2485, 0.6482], ["Ga", 0.8805, 0.1301, 0.6917], ["N", 0.3215, 0.25, 0.8896], ["O", 0.3418, 0.5501, 0.7468], ["O", 0.4577, 0.0038, 0.8985], ["O", 0.6173, 0.2447, 0.8856], ["Lu", 0.9555, 0.6339, 0.6779], ["O", 0.1879, 0.0961, 0.5546], ["O", 0.739, 0.2342, 0.4971], ["O", 0.1233, 0.1299, 0.4528], ["O", 0.7421, 0.4506, 0.8239], ["Ga", 0.479, 0.3176, 0.9069], ["Lu", 0.7782, 0.5937, 0.5719], ["O", 0.9556, 0.1814, 0.8194], ["O", 0.002, 0.9454, 0.8745], ["O", 0.8617, 0.3832, 0.8925], ["Lu", 0.7618, 0.2614, 0.9345], ["O", 0.6488, 0.9658, 0.5557], ["O", 0.7685, 0.9525, 0.8506], ["O", 0.9517, 0.5861, 0.5393], ["N", 0.5946, 0.4318, 0.7514], ["Ga", 0.0232, 0.6953, 0.5732], ["Lu", 0.76, 0.5721, 0.7684], ["Ga", 0.0144, 0.4474, 0.7421], ["O", 0.8776, 0.7871, 0.5849], ["O", 0.8704, 0.5351, 0.6262], ["O", 0.0901, 0.3155, 0.9434], ["N", 0.1102, 0.4718, 0.8668], ["Lu", 0.428, 0.0138, 0.6793], ["Lu", 0.5816, 0.3311, 0.8138], ["O", 0.228, 0.5619, 0.5471], ["Lu", 0.1589, 0.8964, 0.8309], ["Lu", 0.9335, 0.8824, 0.7357], ["Ga", 0.8502, 0.394, 0.6562], ["Ga", 0.7872, 0.2998, 0.5482], ["Ga", 0.2601, 0.7267, 0.5404], ["O", 0.9677, 0.4281, 0.4692], ["O", 0.0982, 0.6399, 0.6227], ["O", 0.5226, 0.4561, 0.8771], ["Ga", 0.6904, 0.8367, 0.8059], ["O", 0.1372, 0.0425, 0.6376], ["O", 0.6174, 0.6948, 0.574], ["N", 0.5802, 0.7033, 0.7751], ["N", 0.4147, 0.8345, 0.9713], ["O", 0.1931, 0.336, 0.5813], ["O", 0.6126, 0.6268, 0.454], ["Ga", 0.0811, 0.1661, 0.7769], ["O", 0.0432, 0.8167, 0.6779], ["O", 0.7594, 0.9284, 0.7616], ["O", 0.3228, 0.7533, 0.4873], ["N", 0.6341, 0.1468, 0.9747], ["O", 0.6761, 0.9092, 0.9388], ["N", 0.0209, 0.0743, 0.7275], ["Ga", 0.8967, 0.0656, 0.8547], ["Ga", 0.6982, 0.3482, 0.7163], ["Ga", 0.4629, 0.7385, 0.8211], ["O", 0.1375, 0.7357, 0.8677], ["O", 0.9565, 0.5323, 0.7927], ["O", 0.7873, 0.7107, 0.8247], ["Lu", 0.3115, 0.1842, 0.594], ["O", 0.7196, 0.8028, 0.4927], ["O", 0.0353, 0.8153, 0.7888], ["Lu", 0.2491, 0.7093, 0.7264], ["O", 0.4815, 0.1366, 0.6286], ["Lu", 0.4947, 0.6845, 0.6268], ["N", 0.221, 0.0091, 0.9449], ["O", 0.8906, 0.346, 0.9813], ["Lu", 0.8323, 0.9094, 0.5328], ["O", 0.6911, 0.4276, 0.5614], ["O", 0.5408, 0.9056, 0.8212], ["O", 0.4864, 0.9735, 0.4884], ["O", 0.3565, 0.6107, 0.8395], ["O", 0.9471, 0.3099, 0.5535], ["O", 0.6821, 0.3789, 0.6564], ["O", 0.4637, 0.1435, 0.8187], ["O", 0.1278, 0.6075, 0.4548], ["N", 0.095, 0.6276, 0.9629], ["Lu", 0.3605, 0.4197, 0.5313], ["Lu", 0.5368, 0.8149, 0.5306], ["Lu", 0.4027, 0.9942, 0.7808], ["N", 0.8164, 0.981, 0.665], ["Lu", 0.0401, 0.195, 0.5949], ["O", 0.5924, 0.6565, 0.9797], ["Ga", 0.2064, 0.3741, 0.9064], ["O", 0.4652, 0.4578, 0.4798], ["O", 0.9992, 0.1435, 0.9957], ["O", 0.6855, 0.1672, 0.8042], ["Lu", 0.6616, 0.0333, 0.6234], ["Lu", 0.0716, 0.4354, 0.5259], ["O", 0.3005, 0.1301, 0.7145], ["N", 0.9848, 0.9536, 0.4904], ["Lu", 0.2488, 0.4971, 0.6242], ["O", 0.4452, 0.247, 0.55], ["Ga", 0.1636, 0.0406, 0.6968], ["Ga", 0.5112, 0.8539, 0.9221], ["Lu", 0.2974, 0.3209, 0.7279], ["Lu", 0.029, 0.0216, 0.9421], ["Lu", 0.583, 0.1298, 0.5231], ["Ga", 0.0906, 0.9737, 0.5374], ["O", 0.5613, 0.6521, 0.6888], ["O", 0.7245, 0.4851, 0.9442], ["O", 0.2711, 0.8971, 0.6931], ["O", 0.313, 0.6678, 0.6596], ["Lu", 0.938, 0.3728, 0.8342], ["N", 0.5381, 0.9932, 0.7314], ["Lu", 0.8286, 0.8406, 0.9051], ["Lu", 0.9302, 0.4987, 0.9393], ["Lu", 0.6434, 0.8224, 0.7102], ["O", 0.8733, 0.652, 0.8982]]}, "structure_after_r2scan": {"lattice_angstrom": [[11.106, 0.0, 0.0], [0.0, 11.106, 0.0], [0.0, 0.0, 31.485]], "sites_fractional": [["Si", 0.0307, 0.0161, 0.4477], ["Ge", 0.214, 0.2551, 0.443], ["Si", 0.0198, 0.5151, 0.4364], ["Ge", 0.2359, 0.7187, 0.4403], ["Si", 0.5076, 0.0128, 0.4394], ["Ge", 0.7293, 0.23, 0.4403], ["Si", 0.5217, 0.5161, 0.4402], ["Ge", 0.7162, 0.7386, 0.4402], ["Si", 0.1147, 0.3788, 0.3915], ["Ge", 0.3687, 0.1352, 0.4014], ["Si", 0.1246, 0.8757, 0.4009], ["Ge", 0.3791, 0.6153, 0.3957], ["Si", 0.625, 0.3778, 0.3972], ["Ge", 0.884, 0.1157, 0.4017], ["Si", 0.6102, 0.8749, 0.3948], ["Ge", 0.8762, 0.6331, 0.3998], ["Si", 0.9959, 0.2449, 0.3525], ["Ge", 0.2478, 0.001, 0.3548], ["Si", 0.003, 0.7544, 0.3543], ["Ge", 0.2481, 0.4974, 0.3506], ["Si", 0.5003, 0.2505, 0.3542], ["Ge", 0.7473, 0.9998, 0.354], ["Si", 0.4966, 0.7461, 0.3515], ["Ge", 0.7513, 0.5029, 0.3536], ["Si", 0.1223, 0.125, 0.3086], ["Ge", 0.3778, 0.375, 0.3086], ["Si", 0.1223, 0.625, 0.3086], ["Ge", 0.3778, 0.875, 0.3086], ["Si", 0.6223, 0.125, 0.3086], ["Ge", 0.8778, 0.375, 0.3086], ["Si", 0.6223, 0.625, 0.3086], ["Ge", 0.8778, 0.875, 0.3086], ["Si", 0.0027, 0.0, 0.2646], ["Ge", 0.2472, 0.25, 0.2646], ["Si", 0.0027, 0.5, 0.2646], ["Ge", 0.2472, 0.75, 0.2646], ["Si", 0.5027, 0.0, 0.2646], ["Ge", 0.7472, 0.25, 0.2646], ["Si", 0.5027, 0.5, 0.2646], ["Ge", 0.7472, 0.75, 0.2646], ["Si", 0.1223, 0.375, 0.2205], ["Ge", 0.3778, 0.125, 0.2205], ["Si", 0.1223, 0.875, 0.2205], ["Ge", 0.3778, 0.625, 0.2205], ["Si", 0.6223, 0.375, 0.2205], ["Ge", 0.8778, 0.125, 0.2205], ["Si", 0.6223, 0.875, 0.2205], ["Ge", 0.8778, 0.625, 0.2205], ["Si", 0.0027, 0.25, 0.1764], ["Ge", 0.2472, 0.0, 0.1764], ["Si", 0.0027, 0.75, 0.1764], ["Ge", 0.2472, 0.5, 0.1764], ["Si", 0.5027, 0.25, 0.1764], ["Ge", 0.7472, 0.0, 0.1764], ["Si", 0.5027, 0.75, 0.1764], ["Ge", 0.7472, 0.5, 0.1764], ["Si", 0.1223, 0.125, 0.1323], ["Ge", 0.3778, 0.375, 0.1323], ["Si", 0.1223, 0.625, 0.1323], ["Ge", 0.3778, 0.875, 0.1323], ["Si", 0.6223, 0.125, 0.1323], ["Ge", 0.8778, 0.375, 0.1323], ["Si", 0.6223, 0.625, 0.1323], ["Ge", 0.8778, 0.875, 0.1323], ["Si", 0.0109, 0.9918, 0.0876], ["Ge", 0.2497, 0.2478, 0.0845], ["Si", 0.0, 0.5047, 0.0846], ["Ge", 0.2493, 0.7435, 0.0897], ["Si", 0.4998, 0.0034, 0.0908], ["Ge", 0.7535, 0.2513, 0.0862], ["Si", 0.4952, 0.5015, 0.089], ["Ge", 0.7461, 0.7538, 0.0871], ["Si", 0.1303, 0.3858, 0.0401], ["Ge", 0.3832, 0.1137, 0.0415], ["Si", 0.1337, 0.8608, 0.0426], ["Ge", 0.3731, 0.6248, 0.0427], ["Si", 0.6109, 0.3751, 0.0467], ["Ge", 0.8646, 0.0929, 0.0452], ["Si", 0.6195, 0.887, 0.0475], ["Ge", 0.8724, 0.6348, 0.0375], ["Si", 0.0162, 0.2837, 0.9903], ["Ge", 0.2927, 0.9468, 0.9973], ["Si", 0.0198, 0.7438, 0.9929], ["Ge", 0.2273, 0.5343, 0.9897], ["Si", 0.5275, 0.2276, 0.0018], ["Ge", 0.7244, 0.0032, 0.9938], ["Si", 0.4992, 0.76, 0.007], ["Ge", 0.6841, 0.5389, 0.0008], ["O", 0.3025, 0.3375, 0.659], ["Lu", 0.948, 0.9222, 0.6311], ["Lu", 0.5899, 0.0438, 0.8641], ["Ga", 0.2995, 0.0783, 0.9128], ["N", 0.2778, 0.5037, 0.9303], ["O", 0.3102, 0.803, 0.7909], ["O", 0.9633, 0.8447, 0.96], ["O", 0.5449, 0.8707, 0.6511], ["Ga", 0.4003, 0.5636, 0.8903], ["Ga", 0.3021, 0.1923, 0.829], ["O", 0.2223, 0.338, 0.492], ["O", 0.8133, 0.7173, 0.7207], ["N", 0.1183, 0.3283, 0.761], ["O", 0.6802, 0.1881, 0.5801], ["Lu", 0.6787, 0.5532, 0.8783], ["Ga", 0.4981, 0.5529, 0.7351], ["N", 0.8541, 0.4527, 0.7154], ["O", 0.4307, 0.4881, 0.5982], ["N", 0.5046, 0.6953, 0.8817], ["Lu", 0.2164, 0.4699, 0.8065], ["N", 0.1311, 0.8218, 0.566], ["O", 0.4531, 0.3047, 0.9659], ["O", 0.9404, 0.0312, 0.575], ["O", 0.347, 0.3339, 0.8006], ["Lu", 0.1998, 0.8059, 0.6356], ["O", 0.6106, 0.1158, 0.4514], ["Lu", 0.9511, 0.6805, 0.8378], ["N", 0.7636, 0.1871, 0.7301], ["O", 0.0888, 0.5841, 0.724], ["Ga", 0.1449, 0.5972, 0.9047], ["O", 0.8562, 0.1146, 0.9103], ["N", 0.2065, 0.0714, 0.8047], ["Ga", 0.6746, 0.0724, 0.7587], ["O", 0.3838, 0.7806, 0.576], ["Lu", 0.5592, 0.3347, 0.6084], ["O", 0.9315, 0.2477, 0.6525], ["Ga", 0.8784, 0.1259, 0.6942], ["N", 0.3069, 0.2357, 0.8896], ["O", 0.3282, 0.528, 0.7422], ["O", 0.3904, 0.9673, 0.8845], ["O", 0.6011, 0.2253, 0.8906], ["Lu", 0.9447, 0.6293, 0.6794], ["O", 0.1843, 0.0971, 0.5613], ["O", 0.7254, 0.2396, 0.498], ["O", 0.1241, 0.1267, 0.4579], ["O", 0.7231, 0.4384, 0.8229], ["Ga", 0.4622, 0.3001, 0.9087], ["Lu", 0.7751, 0.5916, 0.5717], ["O", 0.9548, 0.1813, 0.821], ["O", 0.0319, 0.9767, 0.8772], ["O", 0.8388, 0.4015, 0.894], ["Lu", 0.7516, 0.259, 0.9351], ["O", 0.6421, 0.9617, 0.5544], ["O", 0.7857, 0.9312, 0.855], ["O", 0.9506, 0.5845, 0.5416], ["N", 0.5711, 0.4033, 0.7499], ["Ga", 0.02, 0.6955, 0.575], ["Lu", 0.7414, 0.5617, 0.7679], ["Ga", 0.003, 0.4416, 0.7437], ["O", 0.8735, 0.7845, 0.5872], ["O", 0.8537, 0.5314, 0.6289], ["O", 0.0901, 0.271, 0.9454], ["N", 0.0944, 0.4535, 0.8693], ["Lu", 0.4252, 0.0058, 0.682], ["Lu", 0.5677, 0.3106, 0.8152], ["O", 0.2258, 0.5596, 0.5507], ["Lu", 0.1572, 0.8885, 0.8343], ["Lu", 0.9295, 0.8747, 0.7385], ["Ga", 0.8415, 0.3888, 0.6584], ["Ga", 0.7775, 0.2981, 0.5492], ["Ga", 0.2571, 0.7257, 0.5419], ["O", 0.9648, 0.4272, 0.4717], ["O", 0.0895, 0.6342, 0.6251], ["O", 0.507, 0.4354, 0.8769], ["Ga", 0.6974, 0.8365, 0.8123], ["O", 0.1278, 0.0328, 0.6412], ["O", 0.6174, 0.696, 0.5737], ["N", 0.5581, 0.6792, 0.7713], ["N", 0.4048, 0.8358, 0.9725], ["O", 0.1771, 0.3378, 0.5851], ["O", 0.6055, 0.6278, 0.4577], ["Ga", 0.0758, 0.1594, 0.777], ["O", 0.0323, 0.811, 0.68], ["O", 0.7558, 0.9164, 0.7648], ["O", 0.3199, 0.7483, 0.4887], ["N", 0.6451, 0.15, 0.9817], ["O", 0.6136, 0.9134, 0.9157], ["N", 0.0161, 0.0621, 0.7297], ["Ga", 0.8998, 0.0602, 0.8558], ["Ga", 0.6913, 0.3299, 0.719], ["Ga", 0.451, 0.7155, 0.8184], ["O", 0.1168, 0.7258, 0.8709], ["O", 0.9487, 0.5264, 0.7966], ["O", 0.7613, 0.6879, 0.8232], ["Lu", 0.3051, 0.1917, 0.6022], ["O", 0.7228, 0.7982, 0.4932], ["O", 0.0173, 0.8165, 0.795], ["Lu", 0.247, 0.6978, 0.7275], ["O", 0.4798, 0.1279, 0.6321], ["Lu", 0.4905, 0.6816, 0.625], ["N", 0.2093, 0.0185, 0.9546], ["O", 0.89, 0.352, 0.98], ["Lu", 0.8303, 0.9071, 0.5339], ["O", 0.6839, 0.4257, 0.5656], ["O", 0.543, 0.8885, 0.8217], ["O", 0.4783, 0.9722, 0.4886], ["O", 0.3327, 0.5895, 0.8361], ["O", 0.9366, 0.3109, 0.5564], ["O", 0.6786, 0.3478, 0.6593], ["O", 0.4569, 0.1333, 0.821], ["O", 0.1244, 0.6054, 0.4574], ["N", 0.0869, 0.6214, 0.9654], ["Lu", 0.3596, 0.4182, 0.5316], ["Lu", 0.5346, 0.8073, 0.5272], ["Lu", 0.401, 0.9806, 0.7838], ["N", 0.8039, 0.988, 0.6655], ["Lu", 0.0312, 0.1939, 0.5964], ["O", 0.5992, 0.672, 0.9824], ["Ga", 0.1887, 0.3545, 0.9078], ["O", 0.4688, 0.4511, 0.4814], ["O", 0.9799, 0.1442, 0.002], ["O", 0.6809, 0.1437, 0.8129], ["Lu", 0.6505, 0.0232, 0.6215], ["Lu", 0.0672, 0.4324, 0.5281], ["O", 0.2961, 0.1265, 0.7141], ["N", 0.9855, 0.9529, 0.4934], ["Lu", 0.2473, 0.4947, 0.6236], ["O", 0.4376, 0.2489, 0.5555], ["Ga", 0.1597, 0.0334, 0.6996], ["Ga", 0.4669, 0.8355, 0.9152], ["Lu", 0.3021, 0.318, 0.7263], ["Lu", 0.0204, 0.0293, 0.9444], ["Lu", 0.5719, 0.1287, 0.5237], ["Ga", 0.0912, 0.9749, 0.5402], ["O", 0.5603, 0.6326, 0.6862], ["O", 0.7019, 0.4831, 0.9475], ["O", 0.2658, 0.8893, 0.697], ["O", 0.3082, 0.6651, 0.6602], ["Lu", 0.9157, 0.3674, 0.8363], ["N", 0.5376, 0.9899, 0.7343], ["Lu", 0.788, 0.8549, 0.9209], ["Lu", 0.9016, 0.5161, 0.9423], ["Lu", 0.6327, 0.8072, 0.7129], ["O", 0.8378, 0.6674, 0.9028]]}, "definitions": "The barrier for holes is the channel's valence edge less the insulator's, and that for electrons is the insulator's conduction edge less the channel's. By our own rule, the glass's valence edge passes over one filled level for every 20 anions, which in oxides usually puts it 0.2 to 0.7 eV under the highest, and with nitrogen can put it further. Its conduction edge passes over up to as many empty levels that are spread over fewer than ten atoms.", "run_times": ["r²SCAN and HSE06 on the channel's crystal in our DFT code (8 atoms): 40 s on 16 vCPUs (AMD EPYC).", "melt, quench and vibrations of the glass with PET-MAD, 6 runs (111 atoms): 1,214 to 3,063 s each on 4 vCPUs (AMD EPYC, Intel Xeon).", "r²SCAN relaxation of the glass in our DFT code, 6 runs (111 atoms): 275 to 1,348 s each on 16 vCPUs (AMD EPYC, Intel Xeon).", "levels of the glass in our DFT code, once with HSE06 and twice with dielectric-dependent PBE0, 6 runs (111 atoms): 547 to 799 s each on 16 vCPUs (AMD EPYC).", "melt and quench of the insulator on the channel with PET-MAD, 10 runs (232 atoms): 515 to 1,871 s each on 16 vCPUs (AMD EPYC, Intel Xeon).", "r²SCAN relaxation of the stack in our DFT code, 10 runs (232 atoms): 303 to 529 s each on 16 vCPUs (AMD EPYC)."]}